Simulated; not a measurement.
{"formula": "BaLaAu2", "space_group": "P4/mmm", "property": "orbital make-up of the electronic states", "method": {"name": "r²SCAN, with Löwdin's projections of the states", "program": "our DFT code", "known_error": "In our tests on 61 crystals, our DFT code and VASP agreed within 0.05 eV on a centre and 1 point on a share nine times in ten, but another choice of orbitals often changes a share by 10 to 60% of itself, and typically moves a centre by 0.1 eV, or by 0.3 for an early metal's d and 0.7 for a metal's p."}, "notes": ["Our DFT code projects the states on free atoms' orbitals, made orthogonal by Löwdin's method, and our own script averages over energy, so counts and shares are approximate.", "A shell's centre is the mean energy of the middle 80% of its filled states, over all its element's atoms, and its marks are the means around their 10% and 90% points. Its count includes its share of the bonds, so a formally empty shell has one too.", "Energies are from the Fermi level, and states are counted down to −12 eV, or −17 for Ba 5p and La 5d. A shell may have gaps between its marks, so its centre is a mean and needn't be a level. Weight in a distant band can pull a mark far out, and the centre too.", "Densities of states are of both spins, and are converged to about 5%, except beside narrow peaks and in dips. Those at the Fermi level are averaged over about 0.1 eV, so beside a steep edge they take in its tail.", "The rest of the states lies in shells that aren't named, such as most elements' outer s, or in no orbital, as between the atoms. Most metals' empty p shells aren't projected on, so their neighbours' counts and shares take in part of that weight.", "The empty d shell of Ba is projected on for the shares, and not for the counts.", "The d shells of Ba and La are wide enough to take in part of the neighbours' states, so their weight in the filled states and at the Fermi level can be too high.", "The f shell of La is empty in the free atom, so its count is mixed in from other states, and its weight in the filled states and at the Fermi level depends much on the projection.", "These states are calculated without spin–orbit coupling, which would split Au 5d and Ba 5p."], "values": {"filled_shells": {"Ba 5p": {"electrons_per_atom": 6.0, "centre_eV": -14.37, "lower_mark_eV": -14.8, "upper_mark_eV": -14.0}, "La 5d": {"electrons_per_atom": 2.4, "centre_eV": -2.52, "lower_mark_eV": -5.4, "upper_mark_eV": -0.2}, "La 4f": {"electrons_per_atom": 0.2, "centre_eV": -2.45, "lower_mark_eV": -5.1, "upper_mark_eV": -0.1}, "Au 5d": {"electrons_per_atom": 9.7, "centre_eV": -4.77, "lower_mark_eV": -5.3, "upper_mark_eV": -4.1}}, "states_at_the_fermi_level_per_eV_per_atom": 0.92, "mean_states_per_eV_per_atom_in_ranges_from_the_fermi_level": {"−1.5 to 0 eV": 0.49, "−0.3 to 0 eV": 0.75, "0 to 0.3 eV": 0.86, "0 to 1.5 eV": 0.95}, "shares_at_the_fermi_level_percent": {"La 5d": 31, "Ba 5d": 31, "La 4f": 5, "Au 5d": 5, "the rest": 29}, "states_at_the_fermi_level_per_eV_per_atom_of_its_element": {"Ba 5d": 1.14, "La 5d": 1.15, "La 4f": 0.18, "Au 5d": 0.088}}, "structure": {"cell": {"a": 3.875, "c": 7.827}, "sites": [["Ba", "1a", 0, 0, 0], ["La", "1b", 0, 0, 0.5], ["Au", "2h", 0.5, 0.5, 0.2936]], "relaxed_in": "r²SCAN", "starting_structure": "a calculated one from the Alexandria database"}, "ground_state": {"method": "r²SCAN", "program": "our DFT code", "energy_above_hull_meV_per_atom": 33, "magnetic_order": "none"}, "notes_on_the_results": {"notes": ["Within 1.5 eV of the Fermi level the density of states, per eV and atom and averaged over about 0.1 eV, is highest (1.66) at the upper end of that range. Within 1.5 eV of the Fermi level it is lowest (0.090) at the lower end of that range.", "The remaining notes are on the crystal's structure and ground state.", "Another structure of this formula, one from OQMD in space group Pmn2_1, lies 10 meV per atom below the crystal."]}, "run_times": {"this_property": ["Our DFT code, r²SCAN single point with density of states, 2 runs (4 atoms, 405 k-points, 2,601-point k-mesh for the density of states): 49 s each on 4 vCPUs (Intel Xeon).", "Of these, the runs added for the analysis of the shells (methods run: r²SCAN) used 3.3 vCPU-minutes.", "Of these, the runs added for the analysis of the Fermi level (methods run: r²SCAN) used 3.3 vCPU-minutes.", "A calculation may also rest on runs that weren't added for it."]}}